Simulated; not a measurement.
{"formula": "Sn4O(PO4)2", "space_group": "P2_1/c", "property": "vacancy", "of": {"defect": "O vacancy", "site": ["O", "4e", 0.4638, 0.6265, 0.0582], "charge": 0}, "method": {"name": "r²SCAN supercell, relaxed in a fixed cell", "program": "dft", "known_error": "In 25 pure metals the vacancy's energy was 0.3 eV from the measured one on average and up to 1.1 eV off, and O's in twelve oxides 0.8 eV and up to 1.9; no alloy or metallic compound was checked, and of magnetic compounds only two oxides, whose O vacancies were 0.3 and 0.9 eV too high."}, "notes": ["It is in a supercell of 120 atoms that repeats every 12.1 Å.", "In the compound the chemical potential of O is at most its element's, and wherever it is lower, the vacancy costs less by as much.", "Only the neutral defect was calculated, though in a crystal with a gap a charged one may cost less.", "An element's sites are numbered in the order in which the structure lists them.", "The values leave out spin–orbit coupling.", "The remaining notes are on the crystal's structure and ground state.", "The gap in r²SCAN is typically 20 to 30% too narrow, by our tests."], "structure": {"cell": {"a": 7.432, "b": 9.544, "c": 14.729, "beta": 110.93}, "sites": [["Sn", "4e", 0.1021, 0.178, 0.3992], ["Sn", "4e", 0.166, 0.1228, 0.6712], ["Sn", "4e", 0.3455, 0.0222, 0.1187], ["Sn", "4e", 0.3566, 0.6647, 0.9048], ["P", "4e", 0.0718, 0.5735, 0.3375], ["P", "4e", 0.4044, 0.6611, 0.146], ["O", "4e", 0.02, 0.188, 0.2429], ["O", "4e", 0.0832, 0.5159, 0.6447], ["O", "4e", 0.1151, 0.5402, 0.8846], ["O", "4e", 0.1876, 0.6578, 0.4289], ["O", "4e", 0.1934, 0.6101, 0.1239], ["O", "4e", 0.206, 0.0225, 0.8063], ["O", "4e", 0.4214, 0.6831, 0.6697], ["O", "4e", 0.4639, 0.0749, 0.269], ["O", "4e", 0.4638, 0.6265, 0.0582]], "relaxed_in": "r²SCAN", "starting_structure": "a calculated one from the Materials Project"}, "values": {"formation_energy_with_its_atom_put_in_its_element_eV": 4.26, "the_same_with_no_atom_moved_eV": 4.95, "element_as": "O₂ molecules", "change_of_net_moment_muB": 0.0}, "ground_state": {"method": "r²SCAN", "program": "dft", "energy_above_hull_meV_per_atom": 2, "magnetic_order": "none"}, "notes_on_the_results": {"notes": ["Of the sites that DFT relaxed, the cheapest is O9.", "Relaxing moves the nearest atom, P, by 0.22 Å inwards. The distances that shorten by 0.4 Å or more, to under 3.6 Å, are 1 P–Sn from 3.44 to 2.76 Å and 1 O–Sn from 4.03 to 3.57 Å.", "The crystal's gap in r²SCAN is 3.55 eV, and the vacancy leaves 2.0 electrons in it, about 0.3 eV above the valence band.", "A learned potential (PET-OMat) gave DFT its first guesses, and found no other low minimum by pushing the atoms around this vacancy. From the undistorted crystal, DFT reached the same energy. Also relaxed: O3, 0.01 eV higher (its largest move is Sn's 0.21 Å and its highest filled level lies about 1.0 eV above the valence band); O7, 0.04 eV higher (its largest move is O's 0.38 Å and its shortest new contact is P–Sn at 2.85 Å); O8, 0.11 eV higher (its largest move is Sn's 0.38 Å, its shortest new contact is P–Sn at 2.91 Å and its highest filled level lies about 0.3 eV above the valence band); O2, 0.12 eV higher; O6, 0.12 eV higher; O5, 0.19 eV higher; O1, 0.26 eV higher; O4, 0.26 eV higher."]}, "run_times": {"this_property": ["The learned potential PET-OMat, relaxations of a supercell with a vacancy (119 atoms, 9 defect positions): 15 min on 16 vCPUs (AMD EPYC).", "r²SCAN relaxation in a fixed cell, 20 runs (3 k-points): from 29 s (119 atoms, 7 steps) to 74 s (119 atoms, 11 steps) on 16 vCPUs (AMD EPYC), summing to 18 min.", "r²SCAN single point, 54 runs: from 18 s (60 atoms, 16 k-points) to 56 s (119 atoms, 3 k-points, spin-polarised) on 16 vCPUs, summing to 38 min.", "r²SCAN single point (60 atoms, 6 k-points): 26 s on 4 vCPUs (AMD EPYC).", "Together these used 19 vCPU-hours.", "Its runs, timed or not, include those on the perfect crystal, but not any shared ones behind its element's energy."]}}